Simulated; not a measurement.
{"formula": "KPaSb2", "space_group": "R-3m", "property": "effective masses", "method": {"name": "r²SCAN+rVV10 without spin–orbit coupling or phonons, as the bare bands' conductivity masses, averaged over each edge's carriers at 300 K", "program": "The DFT code and BoltzTraP2 26.3.1"}, "notes": ["A carrier's mass is the harmonic mean over directions.", "The distance to the next band is the least at one k-point, among the states within 0.1 eV of the edge.", "In reality an actinide's 5f bands are much changed by spin–orbit coupling and by correlation, which are left out, so the figures for any edge that is made of them are only a rough guide.", "Coordinates of k are in the reciprocal axes of the conventional cell.", "The remaining notes are on the crystal's structure and ground state.", "Few compounds of Pa have been made, so a missing competing phase is likelier than usual.", "Without spin–orbit coupling, a narrow gap in r²SCAN+rVV10 of a compound of Sb, Te, Hg or Tl can be too wide as well as too narrow.", "With spin–orbit coupling a gap in r²SCAN+rVV10 is usually too narrow, so it needn't be nearer the real one than the gap without."], "caution": "Some of these results are doubtful; see the notes after them.", "values": {"electron_mass_mₑ": 10, "electron_masses_by_direction_mₑ": {"in the ab plane": 16, "along c": 6.2}, "electron_density_of_states_mass_mₑ": 17, "effective_density_of_conduction_states_at_300_K_per_cm3": 1.7e+21, "conduction_bottom_at": "near k = (0.17, 0, 1.5)", "distance_to_the_next_conduction_band_eV": 0.03, "hole_mass_mₑ": 1.6, "hole_masses_by_direction_mₑ": {"in the ab plane": 1.2, "along c": 5.8}, "hole_density_of_states_mass_mₑ": 7.9, "effective_density_of_valence_states_at_300_K_per_cm3": 5.5e+20, "valence_top_at": "near k = (0.15, 0.15, 0)", "distance_to_the_next_valence_band_eV": 0.0}, "structure": {"cell": {"a": 4.522, "c": 24.03}, "sites": [["K", "3a", 0, 0, 0], ["Pa", "3b", 0, 0, 0.5], ["Sb", "6c", 0, 0, 0.2329]], "relaxed_in": "r²SCAN+rVV10", "starting_structure": "a calculated one from the Alexandria database"}, "ground_state": {"method": "r²SCAN+rVV10", "program": "dft", "energy_above_hull_meV_per_atom": 15, "magnetic_order": "none"}, "notes_on_the_results": {"notes": ["HSE06 puts the conduction bottom near k = (0.33, 0, 1.33), so the electrons' masses may differ from these.", "HSE06 puts the valence top at Γ, so the holes' masses may differ from these."], "on_the_method": {"known_error": "We have no test on bands as narrow as its electrons', whose masses depend strongly on the functional, and whose real carriers often hop as small polarons."}}, "run_times": {"this_property": ["r²SCAN+rVV10 single point with band energies, 3 runs (4 atoms, 196 k-points): from 8 s (bands at 2 k-points) to 10 s (bands at 29 k-points) on 4 vCPUs (Intel Xeon), summing to 28 s.", "r²SCAN+rVV10 single point with band energies, 4 runs (4 atoms, 196 k-points): from 4 s (bands at 264 k-points) to 12 s (bands at 320 k-points) on 16 vCPUs (Intel Xeon), summing to 35 s.", "BoltzTraP2, band interpolation and Boltzmann transport (4 atoms, 10 bands, 584 irreducible k-points): 27 s on 4 vCPUs (AMD EPYC).", "Together these used 13 vCPU-minutes."]}}